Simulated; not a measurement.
{"material": "amorphous SiO₂/largely crystalline HfO₂ with an oxide layer of 75% Mo and 25% Ta", "family": "dipole layers between amorphous silica and largely crystalline hafnia", "design": {"dopant": "Ta", "codopant": "Mo", "share": 75}, "added_cations_1e14_per_cm2": {"Mo": 5.44, "Ta": 1.81}, "method": "Learned potentials made this structure. NEP89 quenched the two films, and PET-MAD relaxed them, and then, with every mass set to 25 u, melted the middle of the stack at 5000 K, held it at 3200 K for 4.5 ps, cooled it to 1400 K in 9 ps and then to 100 K, and relaxed it. r²SCAN at 500 eV (PAW, Γ point, dipole correction) then relaxed it for up to 12 steps, towards 0.12 eV/Å. Atoms tagged 0 stayed where the potentials put them, and those tagged 2 moved as one body. The undoped stacks' and crystalline oxides' values were calculated beforehand in the DFT code, with the same PAW files. A threshold shift is the vacuum step of a blank, which is the same stack with a layer of HfO₂, less this stack's.", "check_against_measurements": "This method missed its check: for six elements, differences between mean shifts were 0.32 V off, where 0.25 was allowed and predicting no change gives 0.44. That supports a large change's direction, and not its size. The other quantities are unchecked. No measured shift was compared for Mo.", "limits": "There is no silicon channel, gate metal or fixed charge, and the layer was put at the interface by hand. The potentials have no explicit long-range electrostatics. PET-MAD's energies favour large dipoles more than r²SCAN's do, so it probably exaggerates differences between layers. The slab's free faces can set its gap. The melt's height is fixed by an assumed volume for each oxide, which the added thickness mostly repeats.", "note": "This is one small glass. Its step scatters from glass to glass by 0.6 to 1.2 V, depending on the layer, so only the mean of many is a prediction. A state's shares are as the DFT code divides it among the atoms, and another division would give other shares.", "zero_of_the_shifts": "The blank only adds HfO₂ to HfO₂, which should shift nothing, yet its vacuum step lies 0.26 ± 0.05 V from that of the stack with no layer, for an unknown cause. So the zero of these shifts is unsure by about that much, and those from the blank were mostly more negative than the measured ones.", "threshold_shift_of_all_cells_V": {"mean": -0.42, "standard_error": 0.08, "cells": 127, "mean_from_the_stack_with_no_layer": -0.156}, "r2SCAN": {"vacuum_step_hafnia_less_silica_eV": -1.357, "slab_gap_eV": 2.102, "highest_filled_state_shares": {"O": 0.95, "Si": 0.0, "Hf": 0.05, "Mo": 0.0, "Ta": 0.0}, "lowest_empty_state_shares": {"O": 0.37, "Si": 0.0, "Hf": 0.05, "Mo": 0.57, "Ta": 0.01}, "threshold_shift_V": -0.058, "largest_force_left_eV_per_angstrom": 0.117, "dopants": {"Mo": {"effective_coordination_number": 4.15, "oxygen_bond_angstrom": 1.802, "share_of_its_oxygens_on_Si": 0.07, "share_of_its_oxygens_on_Hf": 0.75}, "Ta": {"effective_coordination_number": 5.56, "oxygen_bond_angstrom": 1.991, "share_of_its_oxygens_on_Si": 0.08, "share_of_its_oxygens_on_Hf": 0.77}}, "Si_O_Si_bridges": 46, "oxygens_on_one_Si": 4, "O_O_bonds": 0}, "structure_from_the_learned_potentials": {"cell_angstrom": [10.5, 10.5, 30.0], "elements": "O O O O O Si Si O Si Si Si O Si Si O O O Si O Si Si O O Si Si Si O O O O O Si O O O O O O O O Si O O O Si O O O O O O O O Si O O O Si Si O Si Si Si O Si O Si O O O O O Hf O O O Hf O Hf O O O O O O O Hf O O O Hf Hf O O O O Hf O O O O O O Hf Hf O Hf O Hf O O Hf O O Hf Hf O O Hf O Hf O Hf O Hf O Hf O O Hf O Hf O O Hf O O O O O O O Hf Hf O O Mo Mo Mo O O Mo O O O O O Ta O O O O O Ta Mo O O O O O O O O Mo O", "tags": "1010110000001111001011010011000100110011101000010101110010110100101101102112222212121122122122212121111111122221112221122112111222121212212112111111111111111111111111111111111", "positions_angstrom": [[10.285, 7.213, 10.679], [6.463, 9.793, 5.073], [7.734, 8.117, 11.551], [7.145, 3.904, 5.454], [4.62, 6.124, 14.638], [9.098, 0.854, 8.811], [5.062, 9.721, 5.911], [4.737, 3.018, 5.997], [2.286, 0.317, 5.99], [1.471, 7.931, 7.259], [6.609, 5.971, 8.346], [3.157, 4.156, 7.727], [2.291, 5.745, 11.498], [9.921, 5.717, 11.228], [1.387, 8.146, 8.887], [3.491, 5.175, 12.398], [5.326, 6.929, 7.971], [5.747, 4.28, 6.188], [1.237, 9.529, 11.198], [3.699, 2.698, 7.186], [1.162, 8.066, 10.488], [4.879, 1.783, 11.106], [3.79, 0.089, 5.354], [4.872, 5.432, 13.226], [8.681, 3.822, 6.022], [6.807, 9.943, 8.34], [8.946, 10.163, 10.04], [1.988, 1.088, 12.611], [4.597, 8.189, 5.801], [6.177, 4.528, 7.739], [0.676, 4.201, 8.365], [3.808, 1.86, 9.868], [8.748, 3.639, 7.641], [8.982, 10.395, 5.134], [0.801, 5.175, 11.932], [6.874, 6.064, 9.944], [1.889, 9.407, 6.702], [8.011, 6.479, 7.625], [9.711, 2.166, 9.539], [7.497, 0.933, 8.495], [2.18, 4.212, 8.995], [4.516, 2.015, 8.405], [5.326, 0.993, 13.753], [9.978, 0.842, 7.35], [9.97, 1.032, 5.734], [5.452, 10.163, 7.45], [8.366, 7.775, 5.311], [2.664, 3.021, 9.994], [2.732, 6.909, 7.007], [2.285, 7.356, 11.452], [0.962, 0.732, 5.126], [7.654, 2.346, 15.302], [2.876, 0.541, 10.007], [2.516, 10.472, 11.48], [9.45, 2.54, 5.374], [2.49, 1.681, 6.864], [5.947, 6.265, 12.356], [7.912, 9.303, 5.652], [7.601, 9.55, 10.847], [6.512, 9.176, 9.679], [9.066, 6.73, 6.365], [7.248, 6.565, 11.457], [4.341, 6.862, 6.662], [4.889, 5.607, 5.757], [5.263, 0.578, 12.182], [9.337, 5.275, 5.684], [9.748, 3.668, 8.904], [6.779, 0.073, 11.804], [0.046, 7.358, 6.696], [2.431, 5.505, 9.893], [9.41, 4.711, 10.066], [7.828, 9.237, 7.285], [9.453, 9.503, 23.387], [0.98, 0.439, 19.621], [1.33, 3.203, 17.995], [0.065, 0.753, 23.108], [6.784, 7.752, 24.478], [5.633, 2.503, 24.918], [4.193, 2.501, 23.398], [2.825, 9.494, 24.86], [4.945, 2.125, 16.029], [0.38, 6.003, 24.923], [2.948, 0.526, 15.344], [5.633, 6.006, 24.918], [6.112, 8.056, 19.989], [9.259, 2.403, 21.188], [6.785, 4.253, 24.483], [2.823, 5.998, 24.871], [3.522, 9.589, 21.048], [0.066, 4.251, 23.111], [9.45, 2.503, 23.39], [10.194, 9.243, 19.052], [2.788, 0.751, 22.912], [5.313, 4.251, 23.102], [2.824, 2.493, 24.876], [8.688, 7.669, 18.879], [9.451, 6.003, 23.386], [1.653, 2.876, 20.387], [0.381, 2.5, 24.927], [6.884, 2.711, 20.699], [8.93, 4.903, 16.531], [9.898, 4.133, 19.611], [3.697, 7.712, 19.249], [4.765, 9.437, 19.305], [7.884, 6.248, 17.437], [0.798, 8.499, 17.611], [5.161, 6.076, 19.69], [5.314, 7.749, 23.092], [4.196, 5.999, 23.397], [2.79, 7.739, 22.912], [8.072, 2.507, 24.855], [2.506, 7.607, 20.861], [3.23, 5.117, 18.985], [0.805, 5.636, 17.964], [1.533, 7.748, 24.497], [1.531, 4.248, 24.503], [8.041, 4.253, 22.898], [3.928, 0.982, 19.128], [0.224, 4.145, 16.524], [8.04, 0.757, 22.898], [6.782, 0.754, 24.481], [9.187, 5.98, 21.272], [2.615, 1.093, 20.74], [8.072, 9.504, 24.848], [10.467, 2.199, 19.215], [7.594, 4.945, 18.974], [7.879, 7.534, 20.792], [2.788, 4.241, 22.919], [0.382, 9.501, 24.925], [4.198, 9.499, 23.389], [0.776, 8.388, 20.394], [1.533, 0.749, 24.499], [5.751, 6.513, 17.743], [0.069, 7.754, 23.103], [7.915, 0.789, 20.852], [5.633, 9.503, 24.911], [8.073, 6.007, 24.85], [8.833, 9.443, 21.096], [8.043, 7.751, 22.896], [5.152, 3.887, 19.184], [6.122, 0.235, 20.253], [5.311, 0.753, 23.096], [4.843, 7.39, 16.125], [8.084, 1.202, 17.069], [2.945, 7.123, 16.635], [3.993, 10.016, 12.051], [8.373, 8.827, 15.633], [5.388, 2.241, 19.614], [6.082, 3.169, 15.16], [8.552, 5.806, 12.1], [4.766, 9.462, 17.229], [1.594, 4.72, 19.346], [8.697, 9.146, 14.023], [6.308, 4.515, 16.165], [6.717, 5.792, 21.043], [1.382, 5.792, 20.738], [9.657, 2.378, 17.252], [8.279, 4.373, 20.653], [9.139, 9.967, 16.926], [1.224, 2.926, 15.007], [1.319, 8.384, 14.84], [4.781, 8.903, 14.686], [0.193, 0.44, 14.761], [4.954, 0.001, 15.505], [1.598, 1.284, 14.431], [5.507, 3.927, 13.552], [0.885, 5.727, 15.404], [8.908, 0.703, 19.072], [6.978, 7.632, 15.939], [4.261, 2.273, 21.215], [6.478, 1.772, 18.178], [4.008, 6.187, 21.315], [9.451, 7.483, 16.181], [1.216, 7.359, 16.168], [6.882, 10.379, 15.882]]}, "structure_after_r2SCAN": {"cell_angstrom": [10.5, 10.5, 30.0], "elements": "O O O O O Si Si O Si Si Si O Si Si O O O Si O Si Si O O Si Si Si O O O O O Si O O O O O O O O Si O O O Si O O O O O O O O Si O O O Si Si O Si Si Si O Si O Si O O O O O Hf O O O Hf O Hf O O O O O O O Hf O O O Hf Hf O O O O Hf O O O O O O Hf Hf O Hf O Hf O O Hf O O Hf Hf O O Hf O Hf O Hf O Hf O Hf O O Hf O Hf O O Hf O O O O O O O Hf Hf O O Mo Mo Mo O O Mo O O O O O Ta O O O O O Ta Mo O O O O O O O O Mo O", "tags": "1010110000001111001011010011000100110011101000010101110010110100101101102112222212121122122122212121111111122221112221122112111222121212212112111111111111111111111111111111111", "positions_angstrom": [[10.266, 7.208, 10.658], [6.463, 9.793, 5.073], [7.779, 8.128, 11.528], [7.145, 3.904, 5.454], [4.596, 6.176, 14.553], [9.101, 0.858, 8.807], [5.062, 9.721, 5.911], [4.737, 3.018, 5.997], [2.286, 0.317, 5.99], [1.471, 7.931, 7.259], [6.609, 5.971, 8.346], [3.157, 4.156, 7.727], [2.27, 5.752, 11.471], [9.902, 5.717, 11.217], [1.374, 8.148, 8.879], [3.493, 5.186, 12.337], [5.326, 6.929, 7.971], [5.747, 4.28, 6.188], [1.227, 9.534, 11.168], [3.699, 2.698, 7.186], [1.138, 8.068, 10.472], [4.874, 1.789, 11.045], [3.79, 0.089, 5.354], [4.869, 5.504, 13.139], [8.681, 3.822, 6.022], [6.807, 9.943, 8.34], [8.967, 10.163, 10.023], [2.042, 1.084, 12.536], [4.597, 8.189, 5.801], [6.177, 4.528, 7.739], [0.676, 4.201, 8.365], [3.783, 1.858, 9.841], [8.748, 3.639, 7.641], [8.982, 10.395, 5.134], [0.787, 5.174, 11.911], [6.889, 6.061, 9.934], [1.889, 9.407, 6.702], [8.011, 6.479, 7.625], [9.715, 2.168, 9.536], [7.499, 0.934, 8.498], [2.175, 4.211, 8.987], [4.516, 2.015, 8.405], [5.28, 1.08, 13.628], [9.978, 0.842, 7.35], [9.97, 1.032, 5.734], [5.452, 10.163, 7.45], [8.366, 7.775, 5.311], [2.643, 3.018, 9.986], [2.732, 6.909, 7.007], [2.255, 7.359, 11.44], [0.962, 0.732, 5.126], [7.681, 2.461, 15.077], [2.858, 0.534, 9.944], [2.529, 10.45, 11.419], [9.45, 2.54, 5.374], [2.49, 1.681, 6.864], [5.915, 6.392, 12.294], [7.912, 9.303, 5.652], [7.624, 9.558, 10.83], [6.523, 9.172, 9.675], [9.066, 6.73, 6.365], [7.256, 6.595, 11.432], [4.341, 6.862, 6.662], [4.889, 5.607, 5.757], [5.263, 0.579, 12.092], [9.337, 5.275, 5.684], [9.748, 3.667, 8.901], [6.788, 0.084, 11.767], [0.046, 7.358, 6.696], [2.422, 5.512, 9.87], [9.396, 4.709, 10.059], [7.828, 9.237, 7.285], [9.41, 9.627, 23.12], [0.993, 0.548, 19.354], [1.368, 3.327, 17.711], [0.022, 0.877, 22.841], [6.741, 7.876, 24.212], [5.59, 2.627, 24.651], [4.15, 2.625, 23.131], [2.782, 9.618, 24.593], [4.988, 2.291, 15.873], [0.338, 6.127, 24.657], [2.978, 0.636, 15.308], [5.59, 6.13, 24.651], [6.081, 8.181, 19.811], [9.252, 2.531, 20.916], [6.742, 4.377, 24.217], [2.78, 6.122, 24.605], [3.496, 9.716, 20.806], [0.023, 4.375, 22.844], [9.407, 2.627, 23.123], [10.184, 9.356, 18.766], [2.745, 0.875, 22.646], [5.27, 4.375, 22.835], [2.781, 2.617, 24.61], [8.668, 7.741, 18.594], [9.408, 6.127, 23.12], [1.695, 2.986, 20.093], [0.338, 2.624, 24.66], [6.885, 2.838, 20.458], [9.027, 5.044, 16.123], [10.023, 4.25, 19.412], [3.675, 7.847, 19.001], [4.775, 9.557, 19.118], [7.908, 6.25, 17.145], [0.808, 8.64, 17.33], [5.081, 6.194, 19.421], [5.272, 7.873, 22.825], [4.153, 6.123, 23.13], [2.748, 7.863, 22.645], [8.029, 2.631, 24.589], [2.475, 7.733, 20.601], [3.235, 5.234, 18.701], [0.808, 5.763, 17.697], [1.49, 7.872, 24.23], [1.488, 4.372, 24.236], [7.998, 4.377, 22.632], [3.944, 1.111, 18.865], [0.305, 4.277, 16.221], [7.998, 0.881, 22.632], [6.739, 0.878, 24.214], [9.173, 6.092, 21.006], [2.625, 1.217, 20.47], [8.029, 9.628, 24.581], [10.516, 2.319, 18.926], [7.768, 4.874, 18.598], [7.877, 7.649, 20.504], [2.745, 4.365, 22.652], [0.339, 9.625, 24.658], [4.155, 9.623, 23.123], [0.742, 8.477, 20.104], [1.49, 0.873, 24.232], [5.81, 6.651, 17.545], [0.026, 7.878, 22.836], [7.92, 0.916, 20.584], [5.59, 9.627, 24.644], [8.03, 6.131, 24.584], [8.819, 9.561, 20.817], [8.0, 7.875, 22.629], [5.197, 4.006, 18.903], [6.117, 0.375, 20.038], [5.268, 0.877, 22.829], [4.878, 7.531, 15.952], [8.134, 1.299, 16.837], [2.973, 7.322, 16.446], [4.02, 9.99, 11.944], [8.415, 8.91, 15.383], [5.403, 2.359, 19.358], [6.148, 3.331, 15.041], [8.535, 5.808, 12.093], [4.842, 9.576, 17.068], [1.585, 4.847, 19.082], [8.745, 9.358, 13.801], [6.445, 4.695, 16.031], [6.755, 5.856, 20.596], [1.409, 5.914, 20.48], [9.679, 2.52, 16.991], [8.321, 4.462, 20.356], [9.128, 10.024, 16.728], [1.332, 3.046, 14.768], [1.419, 8.544, 14.557], [4.806, 9.037, 14.534], [0.219, 0.577, 14.731], [4.992, 0.134, 15.363], [1.65, 1.352, 14.338], [5.584, 4.033, 13.419], [1.021, 5.869, 15.137], [8.926, 0.835, 18.812], [7.02, 7.712, 15.656], [4.264, 2.406, 20.949], [6.526, 1.862, 17.947], [3.984, 6.312, 21.062], [9.546, 7.599, 15.834], [1.271, 7.521, 15.887], [6.92, 10.495, 15.662]]}, "run_times": ["melt and quench of 2 cells with the learned potential PET-MAD, 64 runs (175 atoms): 2,414 to 6,155 s each on 4 vCPUs (AMD EPYC, Intel Xeon).", "r²SCAN relaxation, 128 runs (175 atoms): 132 to 1,248 s each on 16 vCPUs (AMD EPYC, Intel Xeon).", "HSE06 single point, 4 runs (175 atoms): 655 to 1,782 s each on 16 vCPUs (AMD EPYC, Intel Xeon)."]}